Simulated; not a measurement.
{"material": "amorphous Hf₀.₈Nb₀.₂O₂.₁ on 4H-SiC", "family": "amorphous insulators on GaN and silicon carbide", "design": {"channel": "4H-SiC", "host": "Hf", "guest": "Nb", "share": 0.2, "nitrogen": 0}, "what": "one periodic stack of amorphous Hf₀.₈Nb₀.₂O₂.₁ and 4H-SiC(0001), with two interfaces", "formula": "Hf24Nb6C120H24O75Si120", "method": "Quenched from the melt with the learned potential PET-MAD, and partly relaxed in r²SCAN with the channel's inner planes held. The barriers use this stack's line-up, HSE06 edges for the channel, and dielectric-dependent PBE0 edges for the vibrating glass. The channel is two mirrored halves, whose backs are capped with hydrogen and face each other across a gap.", "check_against_measurements": {"summary": "Barriers for holes were compared with 18 photoemission values from three groups, mostly of simple oxides on GaN. A change of insulator within one group's values was 0.63 eV off, against 1.03 eV for predicting no change, but among the metal oxides alone it was hardly better than predicting no change. Barriers for electrons failed the same check (1.6 eV off, no better than no change), and oxynitrides, the interface's own dipole and the other properties are unchecked.", "properties": {"barrier for holes": {"bar": "missed, with an error in a change of 0.63 eV, where 0.5 was allowed and predicting no change gives 1.03", "least_change_taken_as_resolved": "0.65 eV"}}, "failed": {"barrier for electrons": "an error in a change of 1.63 eV, against a bar of 0.50 and 1.60 for predicting no change"}}, "known_limit": "Against 12 measured cases on GaN and SiC, ten of this method's conduction edges were within about 0.8 eV, as often high as low. MgO's was about 3 eV too low, and that of an oxide of Al and Ti 1.5 eV too high. So a change in the barrier for electrons between insulators was no better than predicting none.", "caveats": ["By our own rule, a cell is partly crystallised if its cations' strongest Bragg peak is over half a perfect crystal's. Glassy ones have 0.15 to 0.4 of it, and some lie between.", "The hybrid's gaps of these glasses can miss those of real films by about 2 eV either way. Silica's is 9.9 eV against a measured 8.9 (Afanas'ev and Stesmans, 2000), and MgO's barriers on GaN are 2.3 eV for holes and 0.1 for electrons, against a measured 1.2 and 2.8 (Supardan and colleagues, 2019)."], "against_photoemission": "This very pair wasn't compared. In the check's HfO₂ on 4H-SiC, the insulator's conduction edge over the channel's valence edge is 0.23 eV above one group's measured value, and the barrier for holes is 0.57 eV above one group's measured value. This design may miss by another amount.", "quench_ps": 13.8, "partly_crystallised": false, "strongest_bragg_peak_of_the_cations": 0.278, "barriers_ev": {"electrons": 0.228, "holes": 2.187}, "r2scan_gap_at_one_k_point_ev": 2.072, "largest_force_left_ev_angstrom": 0.058, "structure_from_learned_potential": {"lattice_angstrom": [[9.228, 5.328, 0.0], [-9.228, 5.328, 0.0], [0.0, 0.0, 44.264]], "sites_fractional": [["Si", 0.9971, 0.5008, 0.619], ["Si", 0.167, 0.8356, 0.6196], ["Si", 0.9975, 0.0007, 0.6194], ["Si", 0.165, 0.3319, 0.6191], ["Si", 0.3311, 0.6697, 0.62], ["Si", 0.3333, 0.1694, 0.6185], ["Si", 0.4972, 0.4999, 0.6193], ["Si", 0.6625, 0.8335, 0.6191], ["Si", 0.4986, 0.0011, 0.619], ["Si", 0.6687, 0.3352, 0.6196], ["Si", 0.8327, 0.6685, 0.6195], ["Si", 0.8304, 0.167, 0.6185], ["C", 0.1647, 0.6673, 0.6055], ["C", 0.333, 0.0019, 0.6051], ["C", 0.1647, 0.166, 0.6046], ["C", 0.3308, 0.5013, 0.6055], ["C", 0.4976, 0.834, 0.6047], ["C", 0.5017, 0.3358, 0.6052], ["C", 0.6642, 0.6672, 0.6054], ["C", 0.8305, 0.9999, 0.605], ["C", 0.6654, 0.1676, 0.6047], ["C", 0.8324, 0.502, 0.6048], ["C", 0.0002, 0.8355, 0.6054], ["C", 0.9987, 0.3336, 0.6052], ["Si", 0.1663, 0.6668, 0.5626], ["Si", 0.3332, 0.0002, 0.5624], ["Si", 0.1661, 0.1662, 0.5622], ["Si", 0.3329, 0.5004, 0.5626], ["Si", 0.4996, 0.8333, 0.5623], ["Si", 0.5007, 0.334, 0.5624], ["Si", 0.666, 0.6666, 0.5625], ["Si", 0.8327, 0.9998, 0.5623], ["Si", 0.6663, 0.1668, 0.5622], ["Si", 0.8331, 0.5004, 0.5623], ["Si", 0.0003, 0.8338, 0.5626], ["Si", 0.9998, 0.3334, 0.5624], ["C", 0.1667, 0.5, 0.5481], ["C", 0.3333, 0.8333, 0.5481], ["C", 0.1667, 1.0, 0.5481], ["C", 0.3333, 0.3333, 0.5481], ["C", 0.5, 0.6667, 0.5481], ["C", 0.5, 0.1667, 0.5481], ["C", 0.6667, 0.5, 0.5481], ["C", 0.8333, 0.8333, 0.5481], ["C", 0.6667, 1.0, 0.5481], ["C", 0.8333, 0.3333, 0.5481], ["C", 0.0, 0.6667, 0.5481], ["C", 0.0, 0.1667, 0.5481], ["Si", 0.1667, 0.5, 0.5053], ["Si", 0.3333, 0.8333, 0.5053], ["Si", 0.1667, 1.0, 0.5053], ["Si", 0.3333, 0.3333, 0.5053], ["Si", 0.5, 0.6667, 0.5053], ["Si", 0.5, 0.1667, 0.5053], ["Si", 0.6667, 0.5, 0.5053], ["Si", 0.8333, 0.8333, 0.5053], ["Si", 0.6667, 1.0, 0.5053], ["Si", 0.8333, 0.3333, 0.5053], ["Si", 0.0, 0.6667, 0.5053], ["Si", 0.0, 0.1667, 0.5053], ["C", 0.1667, 0.6667, 0.4911], ["C", 0.3333, 0.0, 0.4911], ["C", 0.1667, 0.1667, 0.4911], ["C", 0.3333, 0.5, 0.4911], ["C", 0.5, 0.8333, 0.4911], ["C", 0.5, 0.3333, 0.4911], ["C", 0.6667, 0.6667, 0.4911], ["C", 0.8333, 0.0, 0.4911], ["C", 0.6667, 0.1667, 0.4911], ["C", 0.8333, 0.5, 0.4911], ["C", 0.0, 0.8333, 0.4911], ["C", 0.0, 0.3333, 0.4911], ["Si", 0.1667, 0.6667, 0.4485], ["Si", 0.3333, 0.0, 0.4485], ["Si", 0.1667, 0.1667, 0.4485], ["Si", 0.3333, 0.5, 0.4485], ["Si", 0.5, 0.8333, 0.4485], ["Si", 0.5, 0.3333, 0.4485], ["Si", 0.6667, 0.6667, 0.4485], ["Si", 0.8333, 0.0, 0.4485], ["Si", 0.6667, 0.1667, 0.4485], ["Si", 0.8333, 0.5, 0.4485], ["Si", 0.0, 0.8333, 0.4485], ["Si", 0.0, 0.3333, 0.4485], ["C", 1.0, 0.5, 0.4344], ["C", 0.1667, 0.8333, 0.4344], ["C", 0.0, 0.0, 0.4344], ["C", 0.1667, 0.3333, 0.4344], ["C", 0.3333, 0.6667, 0.4344], ["C", 0.3333, 0.1667, 0.4344], ["C", 0.5, 0.5, 0.4344], ["C", 0.6667, 0.8333, 0.4344], ["C", 0.5, 1.0, 0.4344], ["C", 0.6667, 0.3333, 0.4344], ["C", 0.8333, 0.6667, 0.4344], ["C", 0.8333, 0.1667, 0.4344], ["Si", 1.0, 0.5, 0.3916], ["Si", 0.1667, 0.8333, 0.3916], ["Si", 0.0, 0.0, 0.3916], ["Si", 0.1667, 0.3333, 0.3916], ["Si", 0.3333, 0.6667, 0.3916], ["Si", 0.3333, 0.1667, 0.3916], ["Si", 0.5, 0.5, 0.3916], ["Si", 0.6667, 0.8333, 0.3916], ["Si", 0.5, 1.0, 0.3916], ["Si", 0.6667, 0.3333, 0.3916], ["Si", 0.8333, 0.6667, 0.3916], ["Si", 0.8333, 0.1667, 0.3916], ["C", 0.1667, 0.6667, 0.3773], ["C", 0.3333, 0.0, 0.3773], ["C", 0.1667, 0.1667, 0.3773], ["C", 0.3333, 0.5, 0.3773], ["C", 0.5, 0.8333, 0.3773], ["C", 0.5, 0.3333, 0.3773], ["C", 0.6667, 0.6667, 0.3773], ["C", 0.8333, 0.0, 0.3773], ["C", 0.6667, 0.1667, 0.3773], ["C", 0.8333, 0.5, 0.3773], ["C", 0.0, 0.8333, 0.3773], ["C", 0.0, 0.3333, 0.3773], ["H", 0.1667, 0.6667, 0.3532], ["H", 0.3333, 0.0, 0.3532], ["H", 0.1667, 0.1667, 0.3532], ["H", 0.3333, 0.5, 0.3532], ["H", 0.5, 0.8333, 0.3532], ["H", 0.5, 0.3333, 0.3532], ["H", 0.6667, 0.6667, 0.3532], ["H", 0.8333, 0.0, 0.3532], ["H", 0.6667, 0.1667, 0.3532], ["H", 0.8333, 0.5, 0.3532], ["H", 0.0, 0.8333, 0.3532], ["H", 0.0, 0.3333, 0.3532], ["Si", 0.001, 0.5082, 0.9996], ["Si", 0.1669, 0.8386, 0.0006], ["Si", 0.0001, 0.0048, 0.9992], ["Si", 0.1699, 0.3367, 0.998], ["Si", 0.3359, 0.6687, 0.0002], ["Si", 0.3373, 0.173, 0.0006], ["Si", 0.5062, 0.5049, 0.0019], ["Si", 0.6656, 0.8408, 0.001], ["Si", 0.4951, 0.998, 0.9986], ["Si", 0.6701, 0.3371, 0.9994], ["Si", 0.8361, 0.6754, 0.9988], ["Si", 0.8362, 0.1742, 0.9991], ["C", 0.1686, 0.6714, 0.0135], ["C", 0.3337, 0.0037, 0.0141], ["C", 0.168, 0.1701, 0.0133], ["C", 0.3354, 0.5016, 0.0138], ["C", 0.4989, 0.8367, 0.0147], ["C", 0.5042, 0.3364, 0.0147], ["C", 0.6707, 0.6751, 0.0142], ["C", 0.8349, 0.0066, 0.0139], ["C", 0.6649, 0.1671, 0.0126], ["C", 0.8335, 0.5057, 0.0136], ["C", 0.0011, 0.8384, 0.0141], ["C", 0.0036, 0.3403, 0.013], ["Si", 0.1668, 0.6673, 0.0567], ["Si", 0.3335, 0.0006, 0.0569], ["Si", 0.1666, 0.1672, 0.0564], ["Si", 0.3332, 0.4998, 0.0567], ["Si", 0.4998, 0.8342, 0.0571], ["Si", 0.5009, 0.3335, 0.0572], ["Si", 0.6678, 0.6684, 0.0569], ["Si", 0.8338, 0.0014, 0.0567], ["Si", 0.6661, 0.1664, 0.0562], ["Si", 0.8331, 0.501, 0.0566], ["Si", 0.0, 0.8342, 0.0568], ["Si", 0.0009, 0.3346, 0.0562], ["C", 0.1667, 0.5, 0.071], ["C", 0.3333, 0.8333, 0.071], ["C", 0.1667, 1.0, 0.071], ["C", 0.3333, 0.3333, 0.071], ["C", 0.5, 0.6667, 0.071], ["C", 0.5, 0.1667, 0.071], ["C", 0.6667, 0.5, 0.071], ["C", 0.8333, 0.8333, 0.071], ["C", 0.6667, 1.0, 0.071], ["C", 0.8333, 0.3333, 0.071], ["C", 0.0, 0.6667, 0.071], ["C", 0.0, 0.1667, 0.071], ["Si", 0.1667, 0.5, 0.1138], ["Si", 0.3333, 0.8333, 0.1138], ["Si", 0.1667, 1.0, 0.1138], ["Si", 0.3333, 0.3333, 0.1138], ["Si", 0.5, 0.6667, 0.1138], ["Si", 0.5, 0.1667, 0.1138], ["Si", 0.6667, 0.5, 0.1138], ["Si", 0.8333, 0.8333, 0.1138], ["Si", 0.6667, 1.0, 0.1138], ["Si", 0.8333, 0.3333, 0.1138], ["Si", 0.0, 0.6667, 0.1138], ["Si", 0.0, 0.1667, 0.1138], ["C", 0.1667, 0.6667, 0.128], ["C", 0.3333, 0.0, 0.128], ["C", 0.1667, 0.1667, 0.128], ["C", 0.3333, 0.5, 0.128], ["C", 0.5, 0.8333, 0.128], ["C", 0.5, 0.3333, 0.128], ["C", 0.6667, 0.6667, 0.128], ["C", 0.8333, 0.0, 0.128], ["C", 0.6667, 0.1667, 0.128], ["C", 0.8333, 0.5, 0.128], ["C", 0.0, 0.8333, 0.128], ["C", 0.0, 0.3333, 0.128], ["Si", 0.1667, 0.6667, 0.1707], ["Si", 0.3333, 0.0, 0.1707], ["Si", 0.1667, 0.1667, 0.1707], ["Si", 0.3333, 0.5, 0.1707], ["Si", 0.5, 0.8333, 0.1707], ["Si", 0.5, 0.3333, 0.1707], ["Si", 0.6667, 0.6667, 0.1707], ["Si", 0.8333, 0.0, 0.1707], ["Si", 0.6667, 0.1667, 0.1707], ["Si", 0.8333, 0.5, 0.1707], ["Si", 0.0, 0.8333, 0.1707], ["Si", 0.0, 0.3333, 0.1707], ["C", 1.0, 0.5, 0.1847], ["C", 0.1667, 0.8333, 0.1847], ["C", 0.0, 0.0, 0.1847], ["C", 0.1667, 0.3333, 0.1847], ["C", 0.3333, 0.6667, 0.1847], ["C", 0.3333, 0.1667, 0.1847], ["C", 0.5, 0.5, 0.1847], ["C", 0.6667, 0.8333, 0.1847], ["C", 0.5, 1.0, 0.1847], ["C", 0.6667, 0.3333, 0.1847], ["C", 0.8333, 0.6667, 0.1847], ["C", 0.8333, 0.1667, 0.1847], ["Si", 1.0, 0.5, 0.2275], ["Si", 0.1667, 0.8333, 0.2275], ["Si", 0.0, 0.0, 0.2275], ["Si", 0.1667, 0.3333, 0.2275], ["Si", 0.3333, 0.6667, 0.2275], ["Si", 0.3333, 0.1667, 0.2275], ["Si", 0.5, 0.5, 0.2275], ["Si", 0.6667, 0.8333, 0.2275], ["Si", 0.5, 1.0, 0.2275], ["Si", 0.6667, 0.3333, 0.2275], ["Si", 0.8333, 0.6667, 0.2275], ["Si", 0.8333, 0.1667, 0.2275], ["C", 0.1667, 0.6667, 0.2418], ["C", 0.3333, 0.0, 0.2418], ["C", 0.1667, 0.1667, 0.2418], ["C", 0.3333, 0.5, 0.2418], ["C", 0.5, 0.8333, 0.2418], ["C", 0.5, 0.3333, 0.2418], ["C", 0.6667, 0.6667, 0.2418], ["C", 0.8333, 0.0, 0.2418], ["C", 0.6667, 0.1667, 0.2418], ["C", 0.8333, 0.5, 0.2418], ["C", 0.0, 0.8333, 0.2418], ["C", 0.0, 0.3333, 0.2418], ["H", 0.1667, 0.6667, 0.266], ["H", 0.3333, 0.0, 0.266], ["H", 0.1667, 0.1667, 0.266], ["H", 0.3333, 0.5, 0.266], ["H", 0.5, 0.8333, 0.266], ["H", 0.5, 0.3333, 0.266], ["H", 0.6667, 0.6667, 0.266], ["H", 0.8333, 0.0, 0.266], ["H", 0.6667, 0.1667, 0.266], ["H", 0.8333, 0.5, 0.266], ["H", 0.0, 0.8333, 0.266], ["H", 0.0, 0.3333, 0.266], ["O", 0.9827, 0.002, 0.6565], ["O", 0.1782, 0.8667, 0.9059], ["O", 0.076, 0.8045, 0.8485], ["Nb", 0.289, 0.8297, 0.6906], ["O", 0.0361, 0.0902, 0.7626], ["O", 0.3759, 0.0764, 0.8567], ["Hf", 0.6921, 0.6547, 0.8791], ["O", 0.617, 0.7366, 0.9126], ["O", 0.7861, 0.6356, 0.8396], ["Hf", 0.1938, 0.2878, 0.9181], ["O", 0.8878, 0.8884, 0.8073], ["Nb", 0.8414, 0.3766, 0.6859], ["O", 0.6635, 0.1772, 0.7107], ["O", 0.9909, 0.5221, 0.9623], ["Hf", 0.4703, 0.7857, 0.9303], ["O", 0.1861, 0.0716, 0.8236], ["O", 0.3401, 0.4702, 0.706], ["O", 0.16, 0.3151, 0.656], ["O", 0.4889, 0.3109, 0.7104], ["Hf", 0.9818, 0.7496, 0.8089], ["O", 0.6118, 0.2767, 0.8259], ["O", 0.656, 0.8327, 0.6566], ["O", 0.2265, 0.3878, 0.8733], ["O", 0.1656, 0.3417, 0.806], ["O", 0.649, 0.9403, 0.796], ["O", 0.8501, 0.6961, 0.9616], ["Hf", 0.1422, 0.9895, 0.8689], ["O", 0.4696, 0.9559, 0.9042], ["Hf", 0.3887, 0.1476, 0.808], ["O", 0.8485, 0.3148, 0.781], ["O", 0.4033, 0.4095, 0.9156], ["O", 0.5234, 0.4977, 0.8568], ["O", 0.8261, 0.0016, 0.7026], ["O", 0.4816, 0.496, 0.6567], ["O", 0.656, 0.6917, 0.7077], ["O", 0.8995, 0.7975, 0.9035], ["Hf", 0.6531, 0.0128, 0.6867], ["O", 0.175, 0.3317, 0.9612], ["Hf", 0.0086, 0.1754, 0.6865], ["Hf", 0.8371, 0.4831, 0.7604], ["O", 0.8419, 0.196, 0.9624], ["O", 0.6881, 0.3377, 0.6564], ["O", 0.9815, 0.49, 0.656], ["O", 0.346, 0.6699, 0.9637], ["O", 0.0123, 0.0831, 0.8614], ["O", 0.8933, 0.172, 0.8204], ["O", 0.5088, 0.0764, 0.7818], ["O", 0.9864, 0.5487, 0.9061], ["O", 0.6738, 0.8165, 0.8545], ["O", 0.503, 0.9991, 0.6559], ["Hf", 0.1386, 0.524, 0.8806], ["O", 0.1127, 0.8702, 0.7769], ["O", 0.6807, 0.3426, 0.9613], ["O", 0.9941, 0.85, 0.7151], ["Hf", 0.3254, 0.0174, 0.9342], ["O", 0.3369, 0.6828, 0.657], ["Hf", 0.4795, 0.6536, 0.6874], ["Nb", 0.686, 0.8091, 0.814], ["O", 0.5337, 0.6182, 0.8053], ["O", 0.9858, 0.0008, 0.9624], ["O", 0.9609, 0.3171, 0.7047], ["O", 0.6271, 0.357, 0.7671], ["O", 0.8344, 0.6787, 0.6558], ["O", 0.3404, 0.1877, 0.655], ["O", 0.8182, 0.0336, 0.9069], ["Hf", 0.6918, 0.1474, 0.806], ["O", 0.8266, 0.1668, 0.6563], ["O", 0.3264, 0.9926, 0.7172], ["O", 0.3117, 0.6599, 0.903], ["O", 0.658, 0.852, 0.9638], ["O", 0.5331, 0.5032, 0.9658], ["Hf", 0.1372, 0.9975, 0.7427], ["O", 0.3299, 0.1533, 0.764], ["O", 0.7396, 0.2453, 0.8973], ["O", 0.2206, 0.5736, 0.8364], ["Hf", 0.8671, 0.3477, 0.9333], ["O", 0.1804, 0.8389, 0.6564], ["Nb", 0.5475, 0.116, 0.8796], ["Hf", 0.8799, 0.1649, 0.8711], ["O", 0.7891, 0.6167, 0.7828], ["O", 0.1681, 0.6829, 0.711], ["Hf", 0.0052, 0.7141, 0.9299], ["Hf", 0.3408, 0.4666, 0.8345], ["Nb", 0.3524, 0.3163, 0.6875], ["O", 0.4675, 0.9753, 0.9612], ["O", 0.1972, 0.1075, 0.9102], ["Hf", 0.6281, 0.4767, 0.8132], ["O", 0.1761, 0.1707, 0.7068], ["O", 0.3536, 0.1807, 0.9634], ["O", 0.0185, 0.3211, 0.9073], ["O", 0.4793, 0.8374, 0.7047], ["Hf", 0.8208, 0.8926, 0.9332], ["Hf", 0.5012, 0.1726, 0.74], ["Hf", 0.0265, 0.4163, 0.8126], ["O", 0.9521, 0.3838, 0.8538], ["Hf", 0.0389, 0.1138, 0.8057], ["O", 0.6993, 0.508, 0.9092], ["Hf", 0.8409, 0.8154, 0.6876], ["Nb", 0.5481, 0.392, 0.934], ["O", 0.6645, 0.0785, 0.8517], ["O", 0.1653, 0.8471, 0.9627], ["O", 0.4854, 0.204, 0.9121], ["O", 0.4088, 0.3413, 0.8107], ["O", 0.8401, 0.497, 0.7155], ["O", 0.0071, 0.5795, 0.7934]]}, "structure_after_r2scan": {"lattice_angstrom": [[9.228, 5.328, 0.0], [-9.228, 5.328, 0.0], [0.0, 0.0, 44.264]], "sites_fractional": [["Si", 0.9965, 0.4982, 0.6191], ["Si", 0.1662, 0.8326, 0.6195], ["Si", 0.9969, 0.9979, 0.6193], ["Si", 0.1643, 0.329, 0.6195], ["Si", 0.3308, 0.6667, 0.6198], ["Si", 0.3327, 0.1666, 0.6189], ["Si", 0.4965, 0.4963, 0.6195], ["Si", 0.6621, 0.8303, 0.619], ["Si", 0.498, 0.9982, 0.619], ["Si", 0.6679, 0.332, 0.6198], ["Si", 0.8317, 0.6656, 0.6193], ["Si", 0.8296, 0.1644, 0.6186], ["C", 0.1641, 0.6646, 0.6056], ["C", 0.3323, 0.9996, 0.6053], ["C", 0.1645, 0.1639, 0.6049], ["C", 0.3304, 0.4983, 0.6059], ["C", 0.4972, 0.8315, 0.6047], ["C", 0.501, 0.3329, 0.6055], ["C", 0.6633, 0.6641, 0.6055], ["C", 0.8301, 0.9979, 0.6052], ["C", 0.6647, 0.1651, 0.6049], ["C", 0.8318, 0.4993, 0.605], ["C", 0.9995, 0.8328, 0.6055], ["C", 0.9983, 0.3314, 0.6056], ["Si", 0.1661, 0.6661, 0.5626], ["Si", 0.3331, 1.0, 0.5625], ["Si", 0.1661, 0.1658, 0.5624], ["Si", 0.3327, 0.4998, 0.5627], ["Si", 0.4995, 0.8329, 0.5623], ["Si", 0.5007, 0.3335, 0.5626], ["Si", 0.6657, 0.6659, 0.5625], ["Si", 0.8325, 0.9995, 0.5624], ["Si", 0.6662, 0.1663, 0.5623], ["Si", 0.8329, 0.4998, 0.5624], ["Si", 0.0003, 0.8335, 0.5626], ["Si", 0.9997, 0.3329, 0.5625], ["C", 0.1667, 0.5, 0.5481], ["C", 0.3333, 0.8333, 0.5481], ["C", 0.1667, 1.0, 0.5481], ["C", 0.3333, 0.3333, 0.5481], ["C", 0.5, 0.6667, 0.5481], ["C", 0.5, 0.1667, 0.5481], ["C", 0.6667, 0.5, 0.5481], ["C", 0.8333, 0.8333, 0.5481], ["C", 0.6667, 1.0, 0.5481], ["C", 0.8333, 0.3333, 0.5481], ["C", 0.0, 0.6667, 0.5481], ["C", 0.0, 0.1667, 0.5481], ["Si", 0.1667, 0.5, 0.5053], ["Si", 0.3333, 0.8333, 0.5053], ["Si", 0.1667, 1.0, 0.5053], ["Si", 0.3333, 0.3333, 0.5053], ["Si", 0.5, 0.6667, 0.5053], ["Si", 0.5, 0.1667, 0.5053], ["Si", 0.6667, 0.5, 0.5053], ["Si", 0.8333, 0.8333, 0.5053], ["Si", 0.6667, 1.0, 0.5053], ["Si", 0.8333, 0.3333, 0.5053], ["Si", 0.0, 0.6667, 0.5053], ["Si", 0.0, 0.1667, 0.5053], ["C", 0.1667, 0.6667, 0.4911], ["C", 0.3333, 0.0, 0.4911], ["C", 0.1667, 0.1667, 0.4911], ["C", 0.3333, 0.5, 0.4911], ["C", 0.5, 0.8333, 0.4911], ["C", 0.5, 0.3333, 0.4911], ["C", 0.6667, 0.6667, 0.4911], ["C", 0.8333, 0.0, 0.4911], ["C", 0.6667, 0.1667, 0.4911], ["C", 0.8333, 0.5, 0.4911], ["C", 0.0, 0.8333, 0.4911], ["C", 0.0, 0.3333, 0.4911], ["Si", 0.1667, 0.6667, 0.4485], ["Si", 0.3333, 0.0, 0.4485], ["Si", 0.1667, 0.1667, 0.4485], ["Si", 0.3333, 0.5, 0.4485], ["Si", 0.5, 0.8333, 0.4485], ["Si", 0.5, 0.3333, 0.4485], ["Si", 0.6667, 0.6667, 0.4485], ["Si", 0.8333, 0.0, 0.4485], ["Si", 0.6667, 0.1667, 0.4485], ["Si", 0.8333, 0.5, 0.4485], ["Si", 0.0, 0.8333, 0.4485], ["Si", 0.0, 0.3333, 0.4485], ["C", 1.0, 0.5, 0.4344], ["C", 0.1667, 0.8333, 0.4344], ["C", 0.0, 0.0, 0.4344], ["C", 0.1667, 0.3333, 0.4344], ["C", 0.3333, 0.6667, 0.4344], ["C", 0.3333, 0.1667, 0.4344], ["C", 0.5, 0.5, 0.4344], ["C", 0.6667, 0.8333, 0.4344], ["C", 0.5, 1.0, 0.4344], ["C", 0.6667, 0.3333, 0.4344], ["C", 0.8333, 0.6667, 0.4344], ["C", 0.8333, 0.1667, 0.4344], ["Si", 1.0, 0.5, 0.3916], ["Si", 0.1667, 0.8333, 0.3916], ["Si", 0.0, 0.0, 0.3916], ["Si", 0.1667, 0.3333, 0.3916], ["Si", 0.3333, 0.6667, 0.3916], ["Si", 0.3333, 0.1667, 0.3916], ["Si", 0.5, 0.5, 0.3916], ["Si", 0.6667, 0.8333, 0.3916], ["Si", 0.5, 1.0, 0.3916], ["Si", 0.6667, 0.3333, 0.3916], ["Si", 0.8333, 0.6667, 0.3916], ["Si", 0.8333, 0.1667, 0.3916], ["C", 0.1667, 0.6667, 0.3773], ["C", 0.3333, 0.0, 0.3773], ["C", 0.1667, 0.1667, 0.3773], ["C", 0.3333, 0.5, 0.3773], ["C", 0.5, 0.8333, 0.3773], ["C", 0.5, 0.3333, 0.3773], ["C", 0.6667, 0.6667, 0.3773], ["C", 0.8333, 0.0, 0.3773], ["C", 0.6667, 0.1667, 0.3773], ["C", 0.8333, 0.5, 0.3773], ["C", 0.0, 0.8333, 0.3773], ["C", 0.0, 0.3333, 0.3773], ["H", 0.1667, 0.6667, 0.3532], ["H", 0.3333, 0.0, 0.3532], ["H", 0.1667, 0.1667, 0.3532], ["H", 0.3333, 0.5, 0.3532], ["H", 0.5, 0.8333, 0.3532], ["H", 0.5, 0.3333, 0.3532], ["H", 0.6667, 0.6667, 0.3532], ["H", 0.8333, 0.0, 0.3532], ["H", 0.6667, 0.1667, 0.3532], ["H", 0.8333, 0.5, 0.3532], ["H", 0.0, 0.8333, 0.3532], ["H", 0.0, 0.3333, 0.3532], ["Si", 0.0004, 0.5031, 0.9996], ["Si", 0.1668, 0.8348, 0.0011], ["Si", 0.0002, 0.0013, 0.9993], ["Si", 0.17, 0.3327, 0.998], ["Si", 0.3366, 0.6664, 0.9996], ["Si", 0.3372, 0.1684, 0.0004], ["Si", 0.5063, 0.5001, 0.0012], ["Si", 0.6653, 0.8358, 0.0005], ["Si", 0.4964, 0.9964, 0.9994], ["Si", 0.6699, 0.332, 0.9999], ["Si", 0.8368, 0.6713, 0.999], ["Si", 0.8358, 0.1696, 0.9994], ["C", 0.1686, 0.6674, 0.0134], ["C", 0.3334, 0.0006, 0.0144], ["C", 0.1683, 0.1668, 0.0133], ["C", 0.3361, 0.499, 0.0132], ["C", 0.4997, 0.8336, 0.0145], ["C", 0.5035, 0.3324, 0.0147], ["C", 0.6702, 0.6705, 0.0139], ["C", 0.8342, 0.0022, 0.0137], ["C", 0.6661, 0.1643, 0.0134], ["C", 0.8337, 0.5021, 0.0136], ["C", 0.001, 0.8353, 0.0143], ["C", 0.0038, 0.3367, 0.013], ["Si", 0.1669, 0.6665, 0.0566], ["Si", 0.3332, 0.0001, 0.057], ["Si", 0.1667, 0.1665, 0.0564], ["Si", 0.3335, 0.4995, 0.0564], ["Si", 0.4999, 0.8335, 0.0569], ["Si", 0.5006, 0.3327, 0.0571], ["Si", 0.6677, 0.6675, 0.0567], ["Si", 0.8334, 0.0005, 0.0566], ["Si", 0.6662, 0.1658, 0.0565], ["Si", 0.8331, 0.5005, 0.0566], ["Si", 0.9999, 0.8337, 0.0568], ["Si", 0.001, 0.3341, 0.0562], ["C", 0.1667, 0.5, 0.071], ["C", 0.3333, 0.8333, 0.071], ["C", 0.1667, 1.0, 0.071], ["C", 0.3333, 0.3333, 0.071], ["C", 0.5, 0.6667, 0.071], ["C", 0.5, 0.1667, 0.071], ["C", 0.6667, 0.5, 0.071], ["C", 0.8333, 0.8333, 0.071], ["C", 0.6667, 1.0, 0.071], ["C", 0.8333, 0.3333, 0.071], ["C", 0.0, 0.6667, 0.071], ["C", 0.0, 0.1667, 0.071], ["Si", 0.1667, 0.5, 0.1138], ["Si", 0.3333, 0.8333, 0.1138], ["Si", 0.1667, 1.0, 0.1138], ["Si", 0.3333, 0.3333, 0.1138], ["Si", 0.5, 0.6667, 0.1138], ["Si", 0.5, 0.1667, 0.1138], ["Si", 0.6667, 0.5, 0.1138], ["Si", 0.8333, 0.8333, 0.1138], ["Si", 0.6667, 1.0, 0.1138], ["Si", 0.8333, 0.3333, 0.1138], ["Si", 0.0, 0.6667, 0.1138], ["Si", 0.0, 0.1667, 0.1138], ["C", 0.1667, 0.6667, 0.128], ["C", 0.3333, 0.0, 0.128], ["C", 0.1667, 0.1667, 0.128], ["C", 0.3333, 0.5, 0.128], ["C", 0.5, 0.8333, 0.128], ["C", 0.5, 0.3333, 0.128], ["C", 0.6667, 0.6667, 0.128], ["C", 0.8333, 0.0, 0.128], ["C", 0.6667, 0.1667, 0.128], ["C", 0.8333, 0.5, 0.128], ["C", 0.0, 0.8333, 0.128], ["C", 0.0, 0.3333, 0.128], ["Si", 0.1667, 0.6667, 0.1707], ["Si", 0.3333, 0.0, 0.1707], ["Si", 0.1667, 0.1667, 0.1707], ["Si", 0.3333, 0.5, 0.1707], ["Si", 0.5, 0.8333, 0.1707], ["Si", 0.5, 0.3333, 0.1707], ["Si", 0.6667, 0.6667, 0.1707], ["Si", 0.8333, 0.0, 0.1707], ["Si", 0.6667, 0.1667, 0.1707], ["Si", 0.8333, 0.5, 0.1707], ["Si", 0.0, 0.8333, 0.1707], ["Si", 0.0, 0.3333, 0.1707], ["C", 1.0, 0.5, 0.1847], ["C", 0.1667, 0.8333, 0.1847], ["C", 0.0, 0.0, 0.1847], ["C", 0.1667, 0.3333, 0.1847], ["C", 0.3333, 0.6667, 0.1847], ["C", 0.3333, 0.1667, 0.1847], ["C", 0.5, 0.5, 0.1847], ["C", 0.6667, 0.8333, 0.1847], ["C", 0.5, 1.0, 0.1847], ["C", 0.6667, 0.3333, 0.1847], ["C", 0.8333, 0.6667, 0.1847], ["C", 0.8333, 0.1667, 0.1847], ["Si", 1.0, 0.5, 0.2275], ["Si", 0.1667, 0.8333, 0.2275], ["Si", 0.0, 0.0, 0.2275], ["Si", 0.1667, 0.3333, 0.2275], ["Si", 0.3333, 0.6667, 0.2275], ["Si", 0.3333, 0.1667, 0.2275], ["Si", 0.5, 0.5, 0.2275], ["Si", 0.6667, 0.8333, 0.2275], ["Si", 0.5, 1.0, 0.2275], ["Si", 0.6667, 0.3333, 0.2275], ["Si", 0.8333, 0.6667, 0.2275], ["Si", 0.8333, 0.1667, 0.2275], ["C", 0.1667, 0.6667, 0.2418], ["C", 0.3333, 0.0, 0.2418], ["C", 0.1667, 0.1667, 0.2418], ["C", 0.3333, 0.5, 0.2418], ["C", 0.5, 0.8333, 0.2418], ["C", 0.5, 0.3333, 0.2418], ["C", 0.6667, 0.6667, 0.2418], ["C", 0.8333, 0.0, 0.2418], ["C", 0.6667, 0.1667, 0.2418], ["C", 0.8333, 0.5, 0.2418], ["C", 0.0, 0.8333, 0.2418], ["C", 0.0, 0.3333, 0.2418], ["H", 0.1667, 0.6667, 0.266], ["H", 0.3333, 0.0, 0.266], ["H", 0.1667, 0.1667, 0.266], ["H", 0.3333, 0.5, 0.266], ["H", 0.5, 0.8333, 0.266], ["H", 0.5, 0.3333, 0.266], ["H", 0.6667, 0.6667, 0.266], ["H", 0.8333, 0.0, 0.266], ["H", 0.6667, 0.1667, 0.266], ["H", 0.8333, 0.5, 0.266], ["H", 0.0, 0.8333, 0.266], ["H", 0.0, 0.3333, 0.266], ["O", 0.9822, 0.9973, 0.6565], ["O", 0.1856, 0.8362, 0.9071], ["O", 0.0742, 0.7584, 0.8497], ["Nb", 0.2872, 0.8149, 0.6893], ["O", 0.0288, 0.053, 0.7645], ["O", 0.3667, 0.0359, 0.8589], ["Hf", 0.6977, 0.6228, 0.8792], ["O", 0.6235, 0.7079, 0.9126], ["O", 0.7868, 0.5893, 0.841], ["Hf", 0.1829, 0.2529, 0.9198], ["O", 0.8847, 0.8474, 0.8083], ["Nb", 0.8415, 0.3695, 0.6856], ["O", 0.6593, 0.1631, 0.7119], ["O", 0.9881, 0.5118, 0.9621], ["Hf", 0.4736, 0.7574, 0.928], ["O", 0.1732, 0.0121, 0.8238], ["O", 0.3434, 0.4625, 0.707], ["O", 0.1582, 0.3105, 0.6566], ["O", 0.4806, 0.292, 0.7133], ["Hf", 0.985, 0.7154, 0.8092], ["O", 0.6045, 0.2284, 0.8293], ["O", 0.6556, 0.827, 0.6567], ["O", 0.2181, 0.3496, 0.8745], ["O", 0.164, 0.3003, 0.8076], ["O", 0.6411, 0.8979, 0.7969], ["O", 0.8535, 0.6913, 0.9614], ["Hf", 0.1309, 0.9424, 0.8707], ["O", 0.4761, 0.9316, 0.9051], ["Hf", 0.3792, 0.1019, 0.8095], ["O", 0.8391, 0.277, 0.7823], ["O", 0.3924, 0.378, 0.9165], ["O", 0.5235, 0.4654, 0.859], ["O", 0.8257, 0.9946, 0.7026], ["O", 0.4816, 0.4889, 0.6571], ["O", 0.6559, 0.6849, 0.7079], ["O", 0.9106, 0.7768, 0.9028], ["Hf", 0.6517, 0.004, 0.6865], ["O", 0.174, 0.3227, 0.9613], ["Hf", 0.009, 0.1686, 0.6867], ["Hf", 0.8306, 0.4478, 0.7617], ["O", 0.8409, 0.187, 0.9627], ["O", 0.6863, 0.3313, 0.6568], ["O", 0.9814, 0.4866, 0.6565], ["O", 0.3469, 0.6687, 0.963], ["O", 0.0091, 0.0464, 0.8609], ["O", 0.89, 0.1354, 0.8206], ["O", 0.5054, 0.0423, 0.7821], ["O", 0.9906, 0.5263, 0.9058], ["O", 0.6721, 0.7756, 0.853], ["O", 0.5023, 0.9935, 0.656], ["Hf", 0.1366, 0.4936, 0.8801], ["O", 0.1049, 0.8292, 0.775], ["O", 0.6783, 0.3294, 0.962], ["O", 0.993, 0.8369, 0.7135], ["Hf", 0.3275, 0.9999, 0.9347], ["O", 0.3363, 0.6771, 0.6571], ["Hf", 0.4797, 0.6442, 0.6873], ["Nb", 0.6817, 0.7648, 0.8125], ["O", 0.5288, 0.5698, 0.8061], ["O", 0.9866, 0.9959, 0.9623], ["O", 0.9574, 0.3075, 0.7054], ["O", 0.6199, 0.3247, 0.7709], ["O", 0.8315, 0.6724, 0.6557], ["O", 0.3394, 0.1818, 0.6556], ["O", 0.8238, 0.0061, 0.9074], ["Hf", 0.686, 0.106, 0.8069], ["O", 0.8246, 0.1629, 0.6568], ["O", 0.3231, 0.9746, 0.7176], ["O", 0.3168, 0.6243, 0.9017], ["O", 0.6585, 0.8368, 0.9631], ["O", 0.5333, 0.4919, 0.965], ["Hf", 0.1334, 0.9692, 0.7431], ["O", 0.3233, 0.1212, 0.7664], ["O", 0.7392, 0.2182, 0.8969], ["O", 0.2195, 0.5358, 0.8361], ["Hf", 0.863, 0.3306, 0.9324], ["O", 0.1778, 0.8312, 0.6564], ["Nb", 0.5482, 0.0895, 0.879], ["Hf", 0.8793, 0.1325, 0.8714], ["O", 0.7869, 0.5813, 0.785], ["O", 0.1672, 0.6671, 0.7095], ["Hf", 0.0109, 0.6911, 0.9309], ["Hf", 0.3374, 0.4273, 0.8363], ["Nb", 0.3521, 0.3055, 0.6888], ["O", 0.4704, 0.9784, 0.9626], ["O", 0.1914, 0.0744, 0.9108], ["Hf", 0.6235, 0.4334, 0.8154], ["O", 0.1739, 0.1619, 0.7078], ["O", 0.3552, 0.1727, 0.9629], ["O", 0.0141, 0.2951, 0.908], ["O", 0.4791, 0.8279, 0.7045], ["Hf", 0.8237, 0.8643, 0.9342], ["Hf", 0.4942, 0.1466, 0.7408], ["Hf", 0.0253, 0.3776, 0.8122], ["O", 0.9518, 0.3499, 0.8533], ["Hf", 0.0361, 0.0743, 0.8076], ["O", 0.7009, 0.4813, 0.911], ["Hf", 0.8391, 0.8094, 0.6871], ["Nb", 0.5406, 0.367, 0.9348], ["O", 0.6636, 0.0394, 0.8531], ["O", 0.1636, 0.838, 0.9634], ["O", 0.4877, 0.1815, 0.9118], ["O", 0.4015, 0.2928, 0.8159], ["O", 0.8328, 0.478, 0.7172], ["O", 0.0054, 0.5423, 0.7932]]}, "definitions": "The barrier for holes is the channel's valence edge less the insulator's, and that for electrons is the insulator's conduction edge less the channel's. By our own rule, the glass's valence edge passes over one filled level for every 20 anions, which in oxides usually puts it 0.2 to 0.7 eV under the highest, and with nitrogen can put it further. Its conduction edge passes over up to as many empty levels that are spread over fewer than ten atoms.", "run_times": ["r²SCAN and HSE06 on the channel's crystal (8 atoms): 8 s on 16 vCPUs (Intel Xeon).", "melt, quench and vibrations of the glass with PET-MAD, 6 runs (93 atoms): 2,270 to 2,633 s each on 4 vCPUs (AMD EPYC).", "r²SCAN relaxation of the glass in the DFT code, 6 runs (93 atoms): 191 to 855 s each on 16 vCPUs (AMD EPYC, Intel Xeon).", "levels of the glass in the DFT code, once with HSE06 and twice with dielectric-dependent PBE0, 6 runs (93 atoms): 351 to 581 s each on 16 vCPUs (AMD EPYC).", "melt and quench of the insulator on the channel with PET-MAD, 10 runs (273 atoms): 1,448 to 2,198 s each on 16 vCPUs (AMD EPYC).", "r²SCAN relaxation of the stack in the DFT code, 10 runs (369 atoms): 221 to 509 s each on 16 vCPUs (AMD EPYC, Intel Xeon)."]}